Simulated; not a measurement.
{"material": "Pb(001) on Si-ended CoSi(111) (FeSi structure)", "family": "metal films on silicides and a germanide", "design": {"metal": "Pb(001)", "substrate": "CoSi(111):Si"}, "interface": "Pb(001) on Si-ended CoSi(111) (FeSi structure)", "metal_structure": "fcc", "model": "A clean film on a clean face, at 0 K. It is strained to a common cell with at least six of its atoms to a layer, and never to a smaller one or a multiple of that, even where the two lattices match, so it usually meets the face at many different sites. The work of adhesion is the work to part them, or twice the metal's surface energy if that is less. The contact angle follows from it by the Young–Dupré equation.", "method": "r²SCAN+rVV10 with PAW at 450 eV, in the DFT code. The learned potential PET-MAD searched for the face's reconstruction and the film's placing, and DFT relaxed the lowest that it found, with the ceramic's lower half held and the film's outer layers rigid. There is no dipole correction. Each material's crystal and surface energy, and an insulator's band edges, were calculated once beforehand, and aren't among this design's timed runs.", "check_against_measurements": {"summary": "No measurement of wetting was found for these crystals, so the values are unchecked. On insulating oxides and halides, the same method's changes were 0.73 J/m² off, against 0.84 for predicting none.", "properties": {}}, "warnings": ["This face's ending names its highest atoms, or an ionic crystal's highest cation, which needn't make up its whole outer plane.", "To fit the cell, the film is strained by over 7% in one direction, far more than a thick film would hold. The work to part is that strained film's, while the metal's surface energy, which sets the contact angle and caps the work of adhesion, is the unstrained one."], "caution": "Some of these results are doubtful; see the notes after them.", "work_of_adhesion_J_per_m2": 0.93, "work_to_part_J_per_m2": 1.86, "work_to_part_before_sides_relax_J_per_m2": 2.46, "work_to_part_by_PET_MAD_J_per_m2": 1.47, "given_back_as_sides_relax_J_per_m2": {"film": 0.44, "ceramic": 0.16}, "contact_angle_degrees": 0, "metal_surface_energy_J_per_m2": 0.47, "ceramic_surface_energy_mean_of_both_faces_J_per_m2": 2.83, "first_layer_above_highest_ceramic_atom_angstrom": 1.53, "first_layer_to_nearest_ceramic_atom": {"Pb–Co": {"least_angstrom": 2.58, "mean_angstrom": 2.96, "film_atoms": 8, "film_atoms_near_the_least": 6, "near_means_within_angstrom": 0.35}, "Pb–Si": {"least_angstrom": 2.69, "mean_angstrom": 3.1, "film_atoms": 8, "film_atoms_near_the_least": 5, "near_means_within_angstrom": 0.35}}, "in_the_top_angstrom_of_a_cell_of_the_bare_face": "1 Si and 3 Co", "area_angstrom2": 99.5, "film_principal_strains": [0.0818, -0.0632], "angle_as_laid_between_film_shortest_in_plane_bond_and_face_shortest_repeat_degrees": 10.9, "k_mesh": [3, 3, 1], "crystals": ["CoSi is indexed in P213, with a = 4.376 Å, as DFT relaxed it. It started from the Crystallography Open Database's entry 1010036, which PET-MAD relaxed first."], "structure_relaxed_by_PET_MAD": {"cell_angstrom": [[-9.282, 5.359, 0.0], [-9.282, -5.359, 0.0], [0.0, 0.0, 30.197]], "elements": ["Co", "Co", "Co", "Si", "Si", "Si", "Si", "Si", "Si", "Si", "Si", "Si", "Co", "Co", "Co", "Co", "Co", "Co", "Co", "Co", "Co", "Si", "Si", "Si", "Co", "Co", "Co", "Si", "Si", "Si", "Si", "Si", "Si", "Si", "Si", "Si", "Co", "Co", "Co", "Co", "Co", "Co", "Co", "Co", "Co", "Si", "Si", "Si", "Co", "Co", "Co", "Si", "Si", "Si", "Si", "Si", "Si", "Si", "Si", "Si", "Co", "Co", "Co", "Co", "Co", "Co", "Co", "Co", "Co", "Si", "Si", "Si", "Co", "Co", "Co", "Si", "Si", "Si", "Si", "Si", "Si", "Si", "Si", "Si", "Co", "Co", "Co", "Co", "Co", "Co", "Co", "Co", "Co", "Si", "Si", "Si", "Pb", "Pb", "Pb", "Pb", "Pb", "Pb", "Pb", "Pb", "Pb", "Pb", "Pb", "Pb", "Pb", "Pb", "Pb", "Pb", "Pb", "Pb", "Pb", "Pb", "Pb", "Pb", "Pb", "Pb", "Pb", "Pb", "Pb", "Pb", "Pb", "Pb", "Pb", "Pb"], "positions_angstrom": [[-6.189, 3.572, 5.5], [-9.283, -1.788, 5.5], [-12.378, 3.572, 5.5], [-8.672, 0.265, 5.999], [-2.484, 0.265, 5.999], [-14.86, 0.265, 5.999], [-8.272, 3.075, 5.998], [-11.366, -2.284, 5.998], [-5.178, -2.284, 5.998], [-10.906, 2.016, 5.998], [-4.717, 2.016, 5.998], [-7.812, -3.343, 5.998], [-6.884, 1.392, 6.777], [-9.978, -3.967, 6.777], [-13.072, 1.392, 6.777], [-13.237, -1.299, 6.777], [-7.048, -1.299, 6.777], [-10.142, 4.06, 6.777], [-17.011, -0.096, 6.778], [-10.823, -0.096, 6.778], [-4.635, -0.096, 6.778], [-6.189, 3.572, 7.635], [-9.283, -1.787, 7.635], [-12.377, 3.572, 7.635], [-9.283, 1.786, 7.872], [-3.095, 1.786, 7.872], [-15.471, 1.786, 7.872], [-8.702, 3.917, 8.521], [-11.796, -1.442, 8.521], [-5.608, -1.442, 8.521], [-11.419, 1.223, 8.521], [-5.231, 1.223, 8.521], [-8.325, -4.136, 8.521], [-7.727, 0.217, 8.521], [-1.539, 0.217, 8.521], [-13.915, 0.217, 8.521], [-16.118, -0.372, 9.318], [-9.93, -0.372, 9.318], [-3.742, -0.372, 9.318], [-7.09, 2.304, 9.318], [-10.184, -3.055, 9.318], [-13.278, 2.304, 9.318], [-13.921, -1.934, 9.318], [-7.733, -1.934, 9.318], [-10.827, 3.426, 9.318], [-9.282, 1.786, 10.128], [-3.094, 1.786, 10.128], [-6.188, -3.573, 10.128], [-12.376, 0.0, 10.363], [-6.188, 0.0, 10.363], [0.0, 0.0, 10.363], [-5.605, 2.106, 11.087], [-8.71, -3.249, 11.073], [-11.799, 2.118, 11.068], [-14.494, -0.562, 11.076], [-8.308, -0.556, 11.072], [-2.12, -0.544, 11.087], [-7.744, 3.799, 11.076], [-10.849, -1.568, 11.082], [-4.646, -1.551, 11.076], [-9.942, 3.191, 11.83], [-13.043, -2.187, 11.838], [-6.848, -2.17, 11.826], [-10.175, 0.516, 11.82], [-3.973, 0.517, 11.863], [-16.359, 0.512, 11.828], [-7.739, 1.654, 11.83], [-10.839, -3.706, 11.857], [-13.926, 1.657, 11.828], [-12.373, -0.006, 12.65], [-6.172, 0.011, 12.668], [-9.295, -5.367, 12.676], [-15.465, -1.793, 12.845], [-9.299, -1.795, 12.836], [-3.098, -1.772, 12.855], [-8.698, 0.306, 13.602], [-2.52, 0.322, 13.727], [-14.874, 0.3, 13.614], [-8.282, 3.04, 13.647], [-11.407, -2.362, 13.724], [-5.19, -2.306, 13.622], [-10.885, 2.005, 13.592], [-4.641, 2.016, 13.746], [-7.795, -3.356, 13.61], [-6.877, 1.431, 14.32], [-9.93, -3.946, 14.359], [-13.065, 1.435, 14.33], [-13.288, -1.266, 14.28], [-7.103, -1.326, 14.297], [-10.183, 4.022, 14.334], [-16.956, -0.131, 14.319], [-10.8, -0.118, 14.323], [-4.63, -0.15, 14.371], [-15.431, -1.803, 15.204], [-9.249, -1.719, 15.138], [-3.062, -1.884, 15.192], [-9.509, 1.728, 16.204], [-15.487, 1.826, 16.154], [-18.347, -0.298, 16.528], [-15.946, 5.362, 16.51], [-19.822, 2.493, 17.255], [-12.824, 5.504, 17.047], [-12.513, -0.098, 16.523], [-24.551, 3.351, 17.995], [-8.434, 2.209, 19.649], [-12.523, 2.854, 19.097], [-14.998, 0.806, 19.408], [-15.128, 5.079, 19.578], [-17.611, 2.757, 19.619], [-19.47, -0.171, 19.58], [-20.135, 5.31, 19.426], [-22.122, 2.407, 19.801], [-10.514, 2.491, 22.22], [-15.155, 2.491, 22.22], [-17.476, -0.189, 22.22], [-17.476, 5.17, 22.22], [-19.796, 2.491, 22.22], [-12.835, 5.17, 22.22], [-12.835, -0.189, 22.22], [-24.438, 2.491, 22.22], [-8.194, 2.491, 24.697], [-12.835, 2.491, 24.697], [-15.155, -0.189, 24.697], [-15.155, 5.17, 24.697], [-17.476, 2.491, 24.697], [-19.796, -0.189, 24.697], [-19.796, 5.17, 24.697], [-22.117, 2.491, 24.697]]}, "structure_relaxed_by_DFT": {"cell_angstrom": [[-9.282, 5.359, 0.0], [-9.282, -5.359, 0.0], [0.0, 0.0, 30.197]], "elements": ["Co", "Co", "Co", "Si", "Si", "Si", "Si", "Si", "Si", "Si", "Si", "Si", "Co", "Co", "Co", "Co", "Co", "Co", "Co", "Co", "Co", "Si", "Si", "Si", "Co", "Co", "Co", "Si", "Si", "Si", "Si", "Si", "Si", "Si", "Si", "Si", "Co", "Co", "Co", "Co", "Co", "Co", "Co", "Co", "Co", "Si", "Si", "Si", "Co", "Co", "Co", "Si", "Si", "Si", "Si", "Si", "Si", "Si", "Si", "Si", "Co", "Co", "Co", "Co", "Co", "Co", "Co", "Co", "Co", "Si", "Si", "Si", "Co", "Co", "Co", "Si", "Si", "Si", "Si", "Si", "Si", "Si", "Si", "Si", "Co", "Co", "Co", "Co", "Co", "Co", "Co", "Co", "Co", "Si", "Si", "Si", "Pb", "Pb", "Pb", "Pb", "Pb", "Pb", "Pb", "Pb", "Pb", "Pb", "Pb", "Pb", "Pb", "Pb", "Pb", "Pb", "Pb", "Pb", "Pb", "Pb", "Pb", "Pb", "Pb", "Pb", "Pb", "Pb", "Pb", "Pb", "Pb", "Pb", "Pb", "Pb"], "positions_angstrom": [[-6.189, 3.572, 5.5], [-9.283, -1.788, 5.5], [-12.378, 3.572, 5.5], [-8.672, 0.265, 5.999], [-2.484, 0.265, 5.999], [-14.86, 0.265, 5.999], [-8.272, 3.075, 5.998], [-11.366, -2.284, 5.998], [-5.178, -2.284, 5.998], [-10.906, 2.016, 5.998], [-4.717, 2.016, 5.998], [-7.812, -3.343, 5.998], [-6.884, 1.392, 6.777], [-9.978, -3.967, 6.777], [-13.072, 1.392, 6.777], [-13.237, -1.299, 6.777], [-7.048, -1.299, 6.777], [-10.142, 4.06, 6.777], [-17.011, -0.096, 6.778], [-10.823, -0.096, 6.778], [-4.635, -0.096, 6.778], [-6.189, 3.572, 7.635], [-9.283, -1.787, 7.635], [-12.377, 3.572, 7.635], [-9.283, 1.786, 7.872], [-3.095, 1.786, 7.872], [-15.471, 1.786, 7.872], [-8.702, 3.917, 8.521], [-11.796, -1.442, 8.521], [-5.608, -1.442, 8.521], [-11.419, 1.223, 8.521], [-5.231, 1.223, 8.521], [-8.325, -4.136, 8.521], [-7.727, 0.217, 8.521], [-1.539, 0.217, 8.521], [-13.915, 0.217, 8.521], [-16.118, -0.372, 9.318], [-9.93, -0.372, 9.318], [-3.742, -0.372, 9.318], [-7.09, 2.304, 9.318], [-10.184, -3.055, 9.318], [-13.278, 2.304, 9.318], [-13.921, -1.934, 9.318], [-7.733, -1.934, 9.318], [-10.827, 3.426, 9.318], [-9.282, 1.786, 10.128], [-3.094, 1.786, 10.128], [-6.188, -3.573, 10.128], [-12.376, 0.0, 10.363], [-6.188, 0.0, 10.363], [0.0, 0.0, 10.363], [-5.6, 2.102, 11.084], [-8.705, -3.253, 11.066], [-11.794, 2.114, 11.066], [-14.491, -0.556, 11.072], [-8.308, -0.55, 11.066], [-2.117, -0.54, 11.082], [-7.748, 3.799, 11.072], [-10.853, -1.568, 11.076], [-4.65, -1.554, 11.072], [-9.933, 3.198, 11.841], [-13.029, -2.183, 11.848], [-6.84, -2.16, 11.83], [-10.186, 0.519, 11.831], [-3.976, 0.52, 11.868], [-16.368, 0.515, 11.832], [-7.738, 1.646, 11.834], [-10.84, -3.714, 11.864], [-13.92, 1.646, 11.838], [-12.37, -0.006, 12.654], [-6.177, 0.01, 12.664], [-9.294, -5.368, 12.674], [-15.459, -1.794, 12.828], [-9.304, -1.794, 12.821], [-3.093, -1.77, 12.842], [-8.69, 0.295, 13.591], [-2.509, 0.307, 13.715], [-14.858, 0.282, 13.605], [-8.278, 3.059, 13.631], [-11.399, -2.354, 13.707], [-5.175, -2.285, 13.606], [-10.896, 2.002, 13.587], [-4.645, 2.02, 13.727], [-7.814, -3.36, 13.581], [-6.891, 1.437, 14.317], [-9.936, -3.95, 14.373], [-13.07, 1.44, 14.338], [-13.27, -1.276, 14.309], [-7.094, -1.343, 14.311], [-10.186, 4.018, 14.351], [-16.945, -0.124, 14.327], [-10.796, -0.117, 14.348], [-4.628, -0.132, 14.376], [-15.45, -1.805, 15.154], [-9.226, -1.722, 15.109], [-3.062, -1.891, 15.185], [-9.502, 1.754, 16.175], [-15.522, 1.856, 16.081], [-18.376, -0.239, 16.494], [-15.946, 5.388, 16.47], [-19.924, 2.613, 17.153], [-12.838, 5.583, 16.942], [-12.51, 0.007, 16.517], [-24.432, 3.414, 17.867], [-8.334, 2.38, 19.538], [-12.527, 2.988, 18.927], [-15.009, 0.934, 19.138], [-15.085, 5.084, 19.47], [-17.635, 2.811, 19.497], [-19.521, -0.055, 19.476], [-20.089, 5.548, 19.398], [-22.14, 2.43, 19.747], [-10.517, 2.478, 22.074], [-15.158, 2.478, 22.074], [-17.479, -0.201, 22.074], [-17.479, 5.158, 22.074], [-19.799, 2.478, 22.074], [-12.838, 5.158, 22.074], [-12.838, -0.201, 22.074], [-24.44, 2.478, 22.074], [-8.197, 2.478, 24.551], [-12.838, 2.478, 24.551], [-15.158, -0.201, 24.551], [-15.158, 5.158, 24.551], [-17.479, 2.478, 24.551], [-19.799, -0.201, 24.551], [-19.799, 5.158, 24.551], [-22.12, 2.478, 24.551]]}, "work_of_adhesion_is_capped": "The calculated work to part is larger than the metal's own work of cohesion, so the work of adhesion is the latter. The work to part is the interface's, and a margin of under about 0.1 J/m² doesn't settle which would break first.", "notes_on_the_results": {"warnings": ["The first layer's atoms have moved sideways against one another by 0.9 Å in rms, so that layer has turned or rearranged under the rest of the film, and the results are for that structure. In PET-MAD this placing takes 1.47 J/m² to part, against a median of 1.53 for all 16."]}, "run_times": ["search of a film's placings with PET-MAD (128 atoms): 118 s on 16 vCPUs (AMD EPYC).", "r²SCAN+rVV10 relaxation of a slab, 5 runs (32 to 128 atoms): 31 to 352 s each on 16 vCPUs (AMD EPYC)."]}